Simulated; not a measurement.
{"formula": "Tl2SnF4", "space_group": "P2_1/m", "property": "electric field gradients and quadrupole couplings", "method": {"name": "r²SCAN", "program": "dft", "known_error": "In our tests on 74 crystals, 83 quadrupole couplings of various elements lay typically 10% from the measured ones, and within 25% four times in five, though small ones can be far off."}, "notes": ["The gradients are for atoms at rest. Vzz is the tensor's principal value of largest size. A site's number counts its element's sites in the structure's order.", "Spin–orbit coupling is left out, which can move the gradients at and beside Tl and Sn. In our tests it moved some heavy elements' by next to nothing, and Bi's in Bi₂Se₃ by over half.", "We haven't compared a gradient at Tl1 and Tl2 with measurement, so the known error doesn't cover it.", "The remaining notes are on the crystal's structure and ground state.", "Without spin–orbit coupling, the gap in r²SCAN of a halide of Tl or Pb is typically about 10% too narrow."], "caution": "Some of these results are doubtful; see the notes after them.", "values": {"sites": {"Tl1": {"Vzz_1e21_V_per_m2": -9.15, "asymmetry": 0.69}, "Tl2": {"Vzz_1e21_V_per_m2": -6.4, "asymmetry": 0.93}, "Sn": {"Vzz_1e21_V_per_m2": -24.1, "asymmetry": 0.37}, "F1": {"Vzz_1e21_V_per_m2": 8.85, "asymmetry": 0.34, "Vzz_axis": "towards a neighbouring Sn"}, "F2": {"Vzz_1e21_V_per_m2": 2.32, "asymmetry": 0.19, "Vzz_axis": "at 15° to its shortest bond (to Sn)"}, "F3": {"Vzz_1e21_V_per_m2": 6.45, "asymmetry": 0.14, "Vzz_axis": "towards a neighbouring Sn"}}}, "structure": {"cell": {"a": 6.515, "b": 6.106, "c": 7.936, "beta": 115.44}, "sites": [["Tl", "2e", 0.1066, 0.25, 0.1611], ["Tl", "2e", 0.7581, 0.25, 0.5137], ["Sn", "2e", 0.3958, 0.25, 0.8444], ["F", "2e", 0.3387, 0.25, 0.571], ["F", "2e", 0.7602, 0.25, 0.8512], ["F", "4f", 0.1294, 0.0136, 0.74]], "relaxed_in": "r²SCAN", "starting_structure": "a calculated one from the Alexandria database"}, "ground_state": {"method": "r²SCAN", "program": "dft", "energy_above_hull_meV_per_atom": 43, "magnetic_order": "none"}, "notes_on_the_results": {"notes": ["By Löwdin's projections, F1's p orbital along the axis of Vzz holds 1.78 electrons, and the two across it 1.92 each on average; F2's p orbital along the axis of Vzz holds 1.84 electrons, and the two across it 1.89 each on average; F3's p orbital along the axis of Vzz holds 1.79 electrons, and the two across it 1.91 each on average. These counts move charge from anions to cations, so they compare only between sites with like neighbours, and to about 0.03 electron. In our tests an imbalance of under 0.2 electron followed the gradient poorly.", "Where the asymmetry is near 1, Vzz's sign and axis say little."]}, "run_times": {"this_property": ["r²SCAN single point with electric field gradients (14 atoms, 150 k-points): 4 s on 16 vCPUs (AMD EPYC).", "r²SCAN single point (14 atoms, 150 k-points): 12 s on 16 vCPUs (Intel Xeon).", "Together these used 4.3 vCPU-minutes."]}}